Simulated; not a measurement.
{"material": "amorphous Hf₀.₇La₀.₃O₁.₃₅N₀.₃₄ on GaN", "family": "amorphous insulators on GaN and silicon carbide", "design": {"channel": "GaN", "host": "Hf", "guest": "La", "share": 0.3, "nitrogen": 0.2}, "what": "one periodic stack of amorphous Hf₀.₇La₀.₃O₁.₃₅N₀.₃₄ and GaN(0001), with two interfaces", "formula": "Ga120Hf28La12H18N136O59", "method": "Quenched from the melt with the learned potential PET-MAD, and partly relaxed in r²SCAN with the channel's inner planes held. The barriers use this stack's line-up, HSE06 edges for the channel, and dielectric-dependent PBE0 edges for the vibrating glass. The channel is two mirrored halves, whose backs are capped with hydrogen and face each other across a gap.", "check_against_measurements": {"summary": "Barriers for holes were compared with 18 photoemission values from three groups, mostly of simple oxides on GaN. A change of insulator within one group's values was 0.63 eV off, against 1.03 eV for predicting no change, but among the metal oxides alone it was hardly better than predicting no change. Barriers for electrons failed the same check (1.6 eV off, no better than no change), and oxynitrides, the interface's own dipole and the other properties are unchecked.", "properties": {"barrier for holes": {"bar": "missed, with an error in a change of 0.63 eV, where 0.5 was allowed and predicting no change gives 1.03", "least_change_taken_as_resolved": "0.65 eV"}}, "failed": {"barrier for electrons": "an error in a change of 1.63 eV, against a bar of 0.50 and 1.60 for predicting no change"}}, "known_limit": "Against 12 measured cases on GaN and SiC, ten of this method's conduction edges were within about 0.8 eV, as often high as low. MgO's was about 3 eV too low, and that of an oxide of Al and Ti 1.5 eV too high. So a change in the barrier for electrons between insulators was no better than predicting none.", "caveats": ["By our own rule, a cell is partly crystallised if its cations' strongest Bragg peak is over half a perfect crystal's. Glassy ones have 0.15 to 0.4 of it, and some lie between.", "The hybrid's gaps of these glasses can miss those of real films by about 2 eV either way. Silica's is 9.9 eV against a measured 8.9 (Afanas'ev and Stesmans, 2000), and MgO's barriers on GaN are 2.3 eV for holes and 0.1 for electrons, against a measured 1.2 and 2.8 (Supardan and colleagues, 2019)."], "against_photoemission": "This very pair wasn't compared. In the check's HfO₂ on GaN, the barrier for holes is 0.31 eV above the median of 2 series of measurements (whose values span 1.3 eV). Nitrogen moves the valence edge, and this design may miss by another amount.", "quench_ps": 13.8, "partly_crystallised": false, "strongest_bragg_peak_of_the_cations": 0.255, "barriers_ev": {"electrons": 1.027, "holes": 0.198}, "r2scan_gap_at_one_k_point_ev": 1.833, "largest_force_left_ev_angstrom": 0.079, "structure_from_learned_potential": {"lattice_angstrom": [[9.567, 5.524, 0.0], [-9.567, 5.524, 0.0], [0.0, 0.0, 45.678]], "sites_fractional": [["Ga", 0.9958, 0.4986, 0.6154], ["Ga", 0.1671, 0.8389, 0.6156], ["Ga", 0.9974, 0.9996, 0.6134], ["Ga", 0.169, 0.3396, 0.6159], ["Ga", 0.3328, 0.6692, 0.6151], ["Ga", 0.333, 0.1714, 0.6042], ["Ga", 0.5007, 0.5075, 0.6109], ["Ga", 0.6651, 0.8357, 0.6166], ["Ga", 0.5046, 0.0022, 0.6142], ["Ga", 0.6636, 0.3337, 0.6144], ["Ga", 0.8346, 0.6685, 0.6143], ["Ga", 0.8368, 0.1685, 0.614], ["N", 0.1652, 0.6694, 0.602], ["N", 0.3366, 0.004, 0.6], ["N", 0.1639, 0.1689, 0.5998], ["N", 0.3314, 0.5036, 0.5994], ["N", 0.4997, 0.8339, 0.6005], ["N", 0.5002, 0.3385, 0.5985], ["N", 0.6695, 0.6737, 0.5997], ["N", 0.8304, 0.9994, 0.6002], ["N", 0.6685, 0.1683, 0.6002], ["N", 0.8313, 0.5003, 0.5997], ["N", 0.0019, 0.8362, 0.5999], ["N", 0.0028, 0.3365, 0.6001], ["Ga", 0.1662, 0.6663, 0.5584], ["Ga", 0.3337, 0.9976, 0.5565], ["Ga", 0.1634, 0.1671, 0.5563], ["Ga", 0.3322, 0.5005, 0.5572], ["Ga", 0.5005, 0.8326, 0.5578], ["Ga", 0.5029, 0.3362, 0.5556], ["Ga", 0.6683, 0.6692, 0.5573], ["Ga", 0.8317, 0.9994, 0.5576], ["Ga", 0.6673, 0.1669, 0.5576], ["Ga", 0.8338, 0.5004, 0.5576], ["Ga", 0.0001, 0.8333, 0.5575], ["Ga", 0.0003, 0.3342, 0.5577], ["N", 0.0, 0.5, 0.5434], ["N", 0.1667, 0.8333, 0.5434], ["N", 0.0, 0.0, 0.5434], ["N", 0.1667, 0.3333, 0.5434], ["N", 0.3333, 0.6667, 0.5434], ["N", 0.3333, 0.1667, 0.5434], ["N", 0.5, 0.5, 0.5434], ["N", 0.6667, 0.8333, 0.5434], ["N", 0.5, 0.0, 0.5434], ["N", 0.6667, 0.3333, 0.5434], ["N", 0.8333, 0.6667, 0.5434], ["N", 0.8333, 0.1667, 0.5434], ["Ga", 0.0, 0.5, 0.5005], ["Ga", 0.1667, 0.8333, 0.5005], ["Ga", 0.0, 0.0, 0.5005], ["Ga", 0.1667, 0.3333, 0.5005], ["Ga", 0.3333, 0.6667, 0.5005], ["Ga", 0.3333, 0.1667, 0.5005], ["Ga", 0.5, 0.5, 0.5005], ["Ga", 0.6667, 0.8333, 0.5005], ["Ga", 0.5, 0.0, 0.5005], ["Ga", 0.6667, 0.3333, 0.5005], ["Ga", 0.8333, 0.6667, 0.5005], ["Ga", 0.8333, 0.1667, 0.5005], ["N", 0.1667, 0.6667, 0.4865], ["N", 0.3333, 1.0, 0.4865], ["N", 0.1667, 0.1667, 0.4865], ["N", 0.3333, 0.5, 0.4865], ["N", 0.5, 0.8333, 0.4865], ["N", 0.5, 0.3333, 0.4865], ["N", 0.6667, 0.6667, 0.4865], ["N", 0.8333, 1.0, 0.4865], ["N", 0.6667, 0.1667, 0.4865], ["N", 0.8333, 0.5, 0.4865], ["N", 0.0, 0.8333, 0.4865], ["N", 1.0, 0.3333, 0.4865], ["Ga", 0.1667, 0.6667, 0.4437], ["Ga", 0.3333, 1.0, 0.4437], ["Ga", 0.1667, 0.1667, 0.4437], ["Ga", 0.3333, 0.5, 0.4437], ["Ga", 0.5, 0.8333, 0.4437], ["Ga", 0.5, 0.3333, 0.4437], ["Ga", 0.6667, 0.6667, 0.4437], ["Ga", 0.8333, 1.0, 0.4437], ["Ga", 0.6667, 0.1667, 0.4437], ["Ga", 0.8333, 0.5, 0.4437], ["Ga", 0.0, 0.8333, 0.4437], ["Ga", 1.0, 0.3333, 0.4437], ["N", 0.0, 0.5, 0.4297], ["N", 0.1667, 0.8333, 0.4297], ["N", 0.0, 0.0, 0.4297], ["N", 0.1667, 0.3333, 0.4297], ["N", 0.3333, 0.6667, 0.4297], ["N", 0.3333, 0.1667, 0.4297], ["N", 0.5, 0.5, 0.4297], ["N", 0.6667, 0.8333, 0.4297], ["N", 0.5, 0.0, 0.4297], ["N", 0.6667, 0.3333, 0.4297], ["N", 0.8333, 0.6667, 0.4297], ["N", 0.8333, 0.1667, 0.4297], ["Ga", 0.0, 0.5, 0.3868], ["Ga", 0.1667, 0.8333, 0.3868], ["Ga", 0.0, 0.0, 0.3868], ["Ga", 0.1667, 0.3333, 0.3868], ["Ga", 0.3333, 0.6667, 0.3868], ["Ga", 0.3333, 0.1667, 0.3868], ["Ga", 0.5, 0.5, 0.3868], ["Ga", 0.6667, 0.8333, 0.3868], ["Ga", 0.5, 0.0, 0.3868], ["Ga", 0.6667, 0.3333, 0.3868], ["Ga", 0.8333, 0.6667, 0.3868], ["Ga", 0.8333, 0.1667, 0.3868], ["N", 0.1667, 0.6667, 0.3728], ["N", 0.3333, 1.0, 0.3728], ["N", 0.1667, 0.1667, 0.3728], ["N", 0.3333, 0.5, 0.3728], ["N", 0.5, 0.8333, 0.3728], ["N", 0.5, 0.3333, 0.3728], ["N", 0.6667, 0.6667, 0.3728], ["N", 0.8333, 1.0, 0.3728], ["N", 0.6667, 0.1667, 0.3728], ["N", 0.8333, 0.5, 0.3728], ["N", 0.0, 0.8333, 0.3728], ["N", 1.0, 0.3333, 0.3728], ["H", 0.3333, 1.0, 0.3505], ["H", 0.1667, 0.1667, 0.3505], ["H", 0.3333, 0.5, 0.3505], ["H", 0.5, 0.8333, 0.3505], ["H", 0.6667, 0.6667, 0.3505], ["H", 0.6667, 0.1667, 0.3505], ["H", 0.8333, 0.5, 0.3505], ["H", 0.0, 0.8333, 0.3505], ["H", 1.0, 0.3333, 0.3505], ["Ga", 0.9973, 0.4934, 0.9992], ["Ga", 0.1693, 0.8301, 0.0004], ["Ga", 0.0017, 0.9995, 0.0018], ["Ga", 0.1661, 0.3301, 0.0018], ["Ga", 0.3347, 0.6626, 0.0003], ["Ga", 0.3312, 0.1654, 0.9993], ["Ga", 0.5074, 0.498, 0.0009], ["Ga", 0.6702, 0.8341, 0.9991], ["Ga", 0.4992, 0.9949, 0.0011], ["Ga", 0.6672, 0.3268, 0.9987], ["Ga", 0.8372, 0.6674, 1.0], ["Ga", 0.8363, 0.1639, 0.0016], ["N", 0.1656, 0.6598, 0.0134], ["N", 0.3334, 0.9989, 0.0142], ["N", 0.1681, 0.166, 0.0151], ["N", 0.3375, 0.4976, 0.0134], ["N", 0.4991, 0.8289, 0.0139], ["N", 0.5022, 0.3286, 0.0139], ["N", 0.6714, 0.668, 0.0143], ["N", 0.8352, 0.9987, 0.0153], ["N", 0.6671, 0.1621, 0.0138], ["N", 0.8327, 0.4961, 0.0131], ["N", 0.0033, 0.8319, 0.0139], ["N", 0.0007, 0.3321, 0.0149], ["Ga", 0.1663, 0.6655, 0.0566], ["Ga", 0.3332, 0.0002, 0.0568], ["Ga", 0.1672, 0.1665, 0.0574], ["Ga", 0.3344, 0.5, 0.0568], ["Ga", 0.5003, 0.8328, 0.0568], ["Ga", 0.5003, 0.3324, 0.0566], ["Ga", 0.6677, 0.6674, 0.0568], ["Ga", 0.8333, 0.9996, 0.0573], ["Ga", 0.6667, 0.1664, 0.0569], ["Ga", 0.8332, 0.4994, 0.0564], ["Ga", 0.0003, 0.833, 0.0569], ["Ga", 0.0, 0.3334, 0.0573], ["N", 0.0, 0.5, 0.0709], ["N", 0.1667, 0.8333, 0.0709], ["N", 0.0, 0.0, 0.0709], ["N", 0.1667, 0.3333, 0.0709], ["N", 0.3333, 0.6667, 0.0709], ["N", 0.3333, 0.1667, 0.0709], ["N", 0.5, 0.5, 0.0709], ["N", 0.6667, 0.8333, 0.0709], ["N", 0.5, 0.0, 0.0709], ["N", 0.6667, 0.3333, 0.0709], ["N", 0.8333, 0.6667, 0.0709], ["N", 0.8333, 0.1667, 0.0709], ["Ga", 0.0, 0.5, 0.1137], ["Ga", 0.1667, 0.8333, 0.1137], ["Ga", 0.0, 0.0, 0.1137], ["Ga", 0.1667, 0.3333, 0.1137], ["Ga", 0.3333, 0.6667, 0.1137], ["Ga", 0.3333, 0.1667, 0.1137], ["Ga", 0.5, 0.5, 0.1137], ["Ga", 0.6667, 0.8333, 0.1137], ["Ga", 0.5, 0.0, 0.1137], ["Ga", 0.6667, 0.3333, 0.1137], ["Ga", 0.8333, 0.6667, 0.1137], ["Ga", 0.8333, 0.1667, 0.1137], ["N", 0.1667, 0.6667, 0.1277], ["N", 0.3333, 1.0, 0.1277], ["N", 0.1667, 0.1667, 0.1277], ["N", 0.3333, 0.5, 0.1277], ["N", 0.5, 0.8333, 0.1277], ["N", 0.5, 0.3333, 0.1277], ["N", 0.6667, 0.6667, 0.1277], ["N", 0.8333, 1.0, 0.1277], ["N", 0.6667, 0.1667, 0.1277], ["N", 0.8333, 0.5, 0.1277], ["N", 0.0, 0.8333, 0.1277], ["N", 1.0, 0.3333, 0.1277], ["Ga", 0.1667, 0.6667, 0.1706], ["Ga", 0.3333, 1.0, 0.1706], ["Ga", 0.1667, 0.1667, 0.1706], ["Ga", 0.3333, 0.5, 0.1706], ["Ga", 0.5, 0.8333, 0.1706], ["Ga", 0.5, 0.3333, 0.1706], ["Ga", 0.6667, 0.6667, 0.1706], ["Ga", 0.8333, 1.0, 0.1706], ["Ga", 0.6667, 0.1667, 0.1706], ["Ga", 0.8333, 0.5, 0.1706], ["Ga", 0.0, 0.8333, 0.1706], ["Ga", 1.0, 0.3333, 0.1706], ["N", 0.0, 0.5, 0.1846], ["N", 0.1667, 0.8333, 0.1846], ["N", 0.0, 0.0, 0.1846], ["N", 0.1667, 0.3333, 0.1846], ["N", 0.3333, 0.6667, 0.1846], ["N", 0.3333, 0.1667, 0.1846], ["N", 0.5, 0.5, 0.1846], ["N", 0.6667, 0.8333, 0.1846], ["N", 0.5, 0.0, 0.1846], ["N", 0.6667, 0.3333, 0.1846], ["N", 0.8333, 0.6667, 0.1846], ["N", 0.8333, 0.1667, 0.1846], ["Ga", 0.0, 0.5, 0.2274], ["Ga", 0.1667, 0.8333, 0.2274], ["Ga", 0.0, 0.0, 0.2274], ["Ga", 0.1667, 0.3333, 0.2274], ["Ga", 0.3333, 0.6667, 0.2274], ["Ga", 0.3333, 0.1667, 0.2274], ["Ga", 0.5, 0.5, 0.2274], ["Ga", 0.6667, 0.8333, 0.2274], ["Ga", 0.5, 0.0, 0.2274], ["Ga", 0.6667, 0.3333, 0.2274], ["Ga", 0.8333, 0.6667, 0.2274], ["Ga", 0.8333, 0.1667, 0.2274], ["N", 0.1667, 0.6667, 0.2414], ["N", 0.3333, 1.0, 0.2414], ["N", 0.1667, 0.1667, 0.2414], ["N", 0.3333, 0.5, 0.2414], ["N", 0.5, 0.8333, 0.2414], ["N", 0.5, 0.3333, 0.2414], ["N", 0.6667, 0.6667, 0.2414], ["N", 0.8333, 1.0, 0.2414], ["N", 0.6667, 0.1667, 0.2414], ["N", 0.8333, 0.5, 0.2414], ["N", 0.0, 0.8333, 0.2414], ["N", 1.0, 0.3333, 0.2414], ["H", 0.3333, 1.0, 0.2638], ["H", 0.1667, 0.1667, 0.2638], ["H", 0.3333, 0.5, 0.2638], ["H", 0.5, 0.8333, 0.2638], ["H", 0.6667, 0.6667, 0.2638], ["H", 0.6667, 0.1667, 0.2638], ["H", 0.8333, 0.5, 0.2638], ["H", 0.0, 0.8333, 0.2638], ["H", 1.0, 0.3333, 0.2638], ["N", 0.8928, 0.8403, 0.8202], ["O", 0.5468, 0.5083, 0.9611], ["Hf", 0.0824, 0.4266, 0.7394], ["O", 0.9897, 0.4581, 0.9579], ["O", 0.0123, 0.3766, 0.9029], ["Hf", 0.6805, 0.4053, 0.8726], ["O", 0.3271, 0.6536, 0.9577], ["Hf", 0.072, 0.8381, 0.8255], ["O", 0.4863, 0.3149, 0.8509], ["N", 0.068, 0.5991, 0.7381], ["O", 0.4622, 0.3961, 0.7618], ["O", 0.4899, 0.9856, 0.6544], ["O", 0.1723, 0.1923, 0.7695], ["O", 0.9717, 0.4858, 0.6558], ["Hf", 0.4906, 0.8399, 0.6828], ["O", 0.8286, 0.4752, 0.9067], ["O", 0.554, 0.8839, 0.8095], ["O", 0.951, 0.2862, 0.7064], ["N", 0.1861, 0.3405, 0.6567], ["O", 0.346, 0.818, 0.7714], ["Hf", 0.0796, 0.2743, 0.796], ["O", 0.4787, 0.8266, 0.9053], ["Hf", 0.3284, 0.8263, 0.9326], ["O", 0.7883, 0.9444, 0.7656], ["N", 0.3244, 0.9802, 0.9091], ["O", 0.4444, 0.0869, 0.7888], ["Hf", 0.6143, 0.9714, 0.8789], ["N", 0.594, 0.5063, 0.8997], ["Hf", 0.4578, 0.9909, 0.7457], ["Hf", 0.762, 0.9253, 0.8117], ["N", 0.6817, 0.8553, 0.9589], ["La", 0.0364, 0.5691, 0.8687], ["O", 0.2613, 0.0142, 0.8367], ["O", 0.3028, 0.2163, 0.8929], ["O", 0.1832, 0.8733, 0.655], ["Hf", 0.0306, 0.1806, 0.6796], ["O", 0.9374, 0.253, 0.7616], ["La", 0.9898, 0.9195, 0.7505], ["O", 0.0083, 0.0137, 0.9612], ["O", 0.678, 0.1822, 0.7081], ["O", 0.5683, 0.2311, 0.8992], ["Hf", 0.4076, 0.4197, 0.8787], ["Hf", 0.1603, 0.4893, 0.9348], ["O", 0.2319, 0.7435, 0.8279], ["O", 0.0026, 0.7731, 0.87], ["La", 0.5444, 0.6785, 0.929], ["Hf", 0.3536, 0.4971, 0.679], ["O", 0.1318, 0.8673, 0.7826], ["Hf", 0.842, 0.0076, 0.9368], ["Hf", 0.7999, 0.3124, 0.6758], ["O", 0.359, 0.9003, 0.7061], ["N", 0.3234, 0.1712, 0.9577], ["Hf", 0.835, 0.8364, 0.6795], ["La", 0.6508, 0.3559, 0.7422], ["Hf", 0.4011, 0.9318, 0.8163], ["La", 0.3572, 0.0751, 0.6783], ["O", 0.8545, 0.6631, 0.9589], ["La", 0.7236, 0.2204, 0.811], ["La", 0.3842, 0.2531, 0.8032], ["Hf", 0.8058, 0.7678, 0.8671], ["Hf", 0.3107, 0.276, 0.7315], ["Hf", 0.3862, 0.1026, 0.8733], ["O", 0.7309, 0.5798, 0.8475], ["Hf", 0.6614, 0.5084, 0.6754], ["N", 0.6407, 0.3251, 0.655], ["O", 0.235, 0.4061, 0.7195], ["O", 0.6608, 0.848, 0.6585], ["O", 0.1759, 0.816, 0.9601], ["O", 0.8732, 0.0111, 0.7082], ["O", 0.4086, 0.1452, 0.7317], ["N", 0.1564, 0.4865, 0.7844], ["O", 0.2287, 0.3251, 0.8276], ["O", 0.2858, 0.4243, 0.9127], ["Hf", 0.4703, 0.1453, 0.9389], ["N", 0.528, 0.0553, 0.8503], ["O", 0.8254, 0.3737, 0.8516], ["O", 0.1717, 0.1377, 0.7025], ["O", 0.6567, 0.1382, 0.7617], ["O", 0.4332, 0.6645, 0.707], ["O", 0.4766, 0.9883, 0.9599], ["O", 0.9805, 0.0093, 0.6537], ["O", 0.8031, 0.679, 0.7603], ["O", 0.5896, 0.9215, 0.7255], ["O", 0.7935, 0.4713, 0.7024], ["O", 0.1757, 0.6558, 0.9102], ["La", 0.3853, 0.6156, 0.8154], ["O", 0.3486, 0.6679, 0.6562], ["Hf", 0.1975, 0.2136, 0.9322], ["Hf", 0.7667, 0.6132, 0.8011], ["N", 0.77, 0.1126, 0.9049], ["O", 0.8578, 0.184, 0.6543], ["O", 0.8058, 0.8023, 0.9104], ["O", 0.9696, 0.6321, 0.81], ["O", 0.5066, 0.5201, 0.6512], ["Hf", 0.7869, 0.1055, 0.733], ["Hf", 0.7004, 0.5005, 0.9387], ["Hf", 0.8292, 0.2961, 0.9302], ["O", 0.9841, 0.835, 0.706], ["O", 0.41, 0.5827, 0.8607], ["O", 0.8507, 0.1717, 0.9605], ["O", 0.4598, 0.3907, 0.7003], ["N", 0.7289, 0.8994, 0.8583], ["N", 0.8961, 0.1405, 0.8182], ["Hf", 0.1346, 0.673, 0.7784], ["O", 0.6817, 0.4019, 0.794], ["N", 0.0258, 0.0779, 0.9078], ["La", 0.0373, 0.8563, 0.927], ["O", 0.1581, 0.3332, 0.9609], ["La", 0.972, 0.1776, 0.8713], ["La", 0.5987, 0.7098, 0.7454], ["La", 0.0471, 0.6819, 0.6877], ["N", 0.8284, 0.676, 0.655], ["N", 0.6699, 0.3128, 0.9557], ["O", 0.688, 0.6738, 0.7038], ["O", 0.6102, 0.6669, 0.7998]]}, "structure_after_r2scan": {"lattice_angstrom": [[9.567, 5.524, 0.0], [-9.567, 5.524, 0.0], [0.0, 0.0, 45.678]], "sites_fractional": [["Ga", 0.9954, 0.4981, 0.6156], ["Ga", 0.1675, 0.8394, 0.616], ["Ga", 0.997, 0.9992, 0.6137], ["Ga", 0.1686, 0.3388, 0.6162], ["Ga", 0.3328, 0.6685, 0.6154], ["Ga", 0.3331, 0.1713, 0.6043], ["Ga", 0.5007, 0.5073, 0.6109], ["Ga", 0.6647, 0.8353, 0.6168], ["Ga", 0.5047, 0.0016, 0.6145], ["Ga", 0.6638, 0.3332, 0.6147], ["Ga", 0.8344, 0.668, 0.6147], ["Ga", 0.8371, 0.1682, 0.6143], ["N", 0.1652, 0.6693, 0.6022], ["N", 0.3372, 0.0041, 0.6001], ["N", 0.1634, 0.1681, 0.5999], ["N", 0.3315, 0.5034, 0.5995], ["N", 0.4995, 0.8333, 0.6006], ["N", 0.5004, 0.3386, 0.5985], ["N", 0.6694, 0.6738, 0.5998], ["N", 0.8303, 0.9991, 0.6003], ["N", 0.6688, 0.1677, 0.6003], ["N", 0.8314, 0.5, 0.5998], ["N", 0.0021, 0.8363, 0.6001], ["N", 0.0027, 0.3363, 0.6003], ["Ga", 0.1661, 0.6663, 0.5587], ["Ga", 0.3338, 0.9977, 0.5567], ["Ga", 0.1632, 0.1671, 0.5566], ["Ga", 0.3321, 0.5005, 0.5574], ["Ga", 0.5005, 0.8326, 0.558], ["Ga", 0.503, 0.3363, 0.5559], ["Ga", 0.6685, 0.6694, 0.5575], ["Ga", 0.8316, 0.9993, 0.5578], ["Ga", 0.6674, 0.1669, 0.5578], ["Ga", 0.8337, 0.5004, 0.5578], ["Ga", 0.0, 0.8332, 0.5578], ["Ga", 0.0003, 0.3342, 0.5579], ["N", 0.0, 0.5, 0.5434], ["N", 0.1667, 0.8333, 0.5434], ["N", 0.0, 0.0, 0.5434], ["N", 0.1667, 0.3333, 0.5434], ["N", 0.3333, 0.6667, 0.5434], ["N", 0.3333, 0.1667, 0.5434], ["N", 0.5, 0.5, 0.5434], ["N", 0.6667, 0.8333, 0.5434], ["N", 0.5, 0.0, 0.5434], ["N", 0.6667, 0.3333, 0.5434], ["N", 0.8333, 0.6667, 0.5434], ["N", 0.8333, 0.1667, 0.5434], ["Ga", 0.0, 0.5, 0.5005], ["Ga", 0.1667, 0.8333, 0.5005], ["Ga", 0.0, 0.0, 0.5005], ["Ga", 0.1667, 0.3333, 0.5005], ["Ga", 0.3333, 0.6667, 0.5005], ["Ga", 0.3333, 0.1667, 0.5005], ["Ga", 0.5, 0.5, 0.5005], ["Ga", 0.6667, 0.8333, 0.5005], ["Ga", 0.5, 0.0, 0.5005], ["Ga", 0.6667, 0.3333, 0.5005], ["Ga", 0.8333, 0.6667, 0.5005], ["Ga", 0.8333, 0.1667, 0.5005], ["N", 0.1667, 0.6667, 0.4865], ["N", 0.3333, 1.0, 0.4865], ["N", 0.1667, 0.1667, 0.4865], ["N", 0.3333, 0.5, 0.4865], ["N", 0.5, 0.8333, 0.4865], ["N", 0.5, 0.3333, 0.4865], ["N", 0.6667, 0.6667, 0.4865], ["N", 0.8333, 1.0, 0.4865], ["N", 0.6667, 0.1667, 0.4865], ["N", 0.8333, 0.5, 0.4865], ["N", 0.0, 0.8333, 0.4865], ["N", 1.0, 0.3333, 0.4865], ["Ga", 0.1667, 0.6667, 0.4437], ["Ga", 0.3333, 1.0, 0.4437], ["Ga", 0.1667, 0.1667, 0.4437], ["Ga", 0.3333, 0.5, 0.4437], ["Ga", 0.5, 0.8333, 0.4437], ["Ga", 0.5, 0.3333, 0.4437], ["Ga", 0.6667, 0.6667, 0.4437], ["Ga", 0.8333, 1.0, 0.4437], ["Ga", 0.6667, 0.1667, 0.4437], ["Ga", 0.8333, 0.5, 0.4437], ["Ga", 0.0, 0.8333, 0.4437], ["Ga", 1.0, 0.3333, 0.4437], ["N", 0.0, 0.5, 0.4297], ["N", 0.1667, 0.8333, 0.4297], ["N", 0.0, 0.0, 0.4297], ["N", 0.1667, 0.3333, 0.4297], ["N", 0.3333, 0.6667, 0.4297], ["N", 0.3333, 0.1667, 0.4297], ["N", 0.5, 0.5, 0.4297], ["N", 0.6667, 0.8333, 0.4297], ["N", 0.5, 0.0, 0.4297], ["N", 0.6667, 0.3333, 0.4297], ["N", 0.8333, 0.6667, 0.4297], ["N", 0.8333, 0.1667, 0.4297], ["Ga", 0.0, 0.5, 0.3868], ["Ga", 0.1667, 0.8333, 0.3868], ["Ga", 0.0, 0.0, 0.3868], ["Ga", 0.1667, 0.3333, 0.3868], ["Ga", 0.3333, 0.6667, 0.3868], ["Ga", 0.3333, 0.1667, 0.3868], ["Ga", 0.5, 0.5, 0.3868], ["Ga", 0.6667, 0.8333, 0.3868], ["Ga", 0.5, 0.0, 0.3868], ["Ga", 0.6667, 0.3333, 0.3868], ["Ga", 0.8333, 0.6667, 0.3868], ["Ga", 0.8333, 0.1667, 0.3868], ["N", 0.1667, 0.6667, 0.3728], ["N", 0.3333, 1.0, 0.3728], ["N", 0.1667, 0.1667, 0.3728], ["N", 0.3333, 0.5, 0.3728], ["N", 0.5, 0.8333, 0.3728], ["N", 0.5, 0.3333, 0.3728], ["N", 0.6667, 0.6667, 0.3728], ["N", 0.8333, 1.0, 0.3728], ["N", 0.6667, 0.1667, 0.3728], ["N", 0.8333, 0.5, 0.3728], ["N", 0.0, 0.8333, 0.3728], ["N", 1.0, 0.3333, 0.3728], ["H", 0.3333, 1.0, 0.3505], ["H", 0.1667, 0.1667, 0.3505], ["H", 0.3333, 0.5, 0.3505], ["H", 0.5, 0.8333, 0.3505], ["H", 0.6667, 0.6667, 0.3505], ["H", 0.6667, 0.1667, 0.3505], ["H", 0.8333, 0.5, 0.3505], ["H", 0.0, 0.8333, 0.3505], ["H", 1.0, 0.3333, 0.3505], ["Ga", 0.9958, 0.4933, 0.9991], ["Ga", 0.1678, 0.8302, 0.0003], ["Ga", 0.001, 0.0004, 0.0016], ["Ga", 0.1648, 0.3305, 0.0017], ["Ga", 0.333, 0.6626, 0.0], ["Ga", 0.3301, 0.166, 0.9996], ["Ga", 0.5062, 0.4987, 0.0011], ["Ga", 0.6687, 0.8338, 0.9987], ["Ga", 0.4976, 0.9953, 0.0009], ["Ga", 0.6653, 0.3271, 0.9987], ["Ga", 0.8358, 0.6676, 1.0], ["Ga", 0.8348, 0.1644, 0.0014], ["N", 0.1643, 0.6599, 0.0134], ["N", 0.3322, 0.9989, 0.0143], ["N", 0.1669, 0.1667, 0.0152], ["N", 0.3362, 0.4982, 0.0135], ["N", 0.4975, 0.8293, 0.0138], ["N", 0.5012, 0.3295, 0.0142], ["N", 0.6707, 0.6684, 0.0145], ["N", 0.8343, 0.9994, 0.0151], ["N", 0.6658, 0.1623, 0.0138], ["N", 0.8318, 0.4963, 0.0132], ["N", 0.0023, 0.8327, 0.014], ["N", 0.9994, 0.3321, 0.015], ["Ga", 0.1662, 0.6654, 0.0564], ["Ga", 0.3331, 0.0002, 0.0567], ["Ga", 0.167, 0.1667, 0.0573], ["Ga", 0.3342, 0.5001, 0.0567], ["Ga", 0.5001, 0.8328, 0.0566], ["Ga", 0.5003, 0.3326, 0.0566], ["Ga", 0.6677, 0.6676, 0.0567], ["Ga", 0.8332, 0.9997, 0.0571], ["Ga", 0.6665, 0.1665, 0.0567], ["Ga", 0.833, 0.4994, 0.0563], ["Ga", 0.0001, 0.8331, 0.0568], ["Ga", 0.9999, 0.3335, 0.0572], ["N", 0.0, 0.5, 0.0709], ["N", 0.1667, 0.8333, 0.0709], ["N", 0.0, 0.0, 0.0709], ["N", 0.1667, 0.3333, 0.0709], ["N", 0.3333, 0.6667, 0.0709], ["N", 0.3333, 0.1667, 0.0709], ["N", 0.5, 0.5, 0.0709], ["N", 0.6667, 0.8333, 0.0709], ["N", 0.5, 0.0, 0.0709], ["N", 0.6667, 0.3333, 0.0709], ["N", 0.8333, 0.6667, 0.0709], ["N", 0.8333, 0.1667, 0.0709], ["Ga", 0.0, 0.5, 0.1137], ["Ga", 0.1667, 0.8333, 0.1137], ["Ga", 0.0, 0.0, 0.1137], ["Ga", 0.1667, 0.3333, 0.1137], ["Ga", 0.3333, 0.6667, 0.1137], ["Ga", 0.3333, 0.1667, 0.1137], ["Ga", 0.5, 0.5, 0.1137], ["Ga", 0.6667, 0.8333, 0.1137], ["Ga", 0.5, 0.0, 0.1137], ["Ga", 0.6667, 0.3333, 0.1137], ["Ga", 0.8333, 0.6667, 0.1137], ["Ga", 0.8333, 0.1667, 0.1137], ["N", 0.1667, 0.6667, 0.1277], ["N", 0.3333, 1.0, 0.1277], ["N", 0.1667, 0.1667, 0.1277], ["N", 0.3333, 0.5, 0.1277], ["N", 0.5, 0.8333, 0.1277], ["N", 0.5, 0.3333, 0.1277], ["N", 0.6667, 0.6667, 0.1277], ["N", 0.8333, 1.0, 0.1277], ["N", 0.6667, 0.1667, 0.1277], ["N", 0.8333, 0.5, 0.1277], ["N", 0.0, 0.8333, 0.1277], ["N", 1.0, 0.3333, 0.1277], ["Ga", 0.1667, 0.6667, 0.1706], ["Ga", 0.3333, 1.0, 0.1706], ["Ga", 0.1667, 0.1667, 0.1706], ["Ga", 0.3333, 0.5, 0.1706], ["Ga", 0.5, 0.8333, 0.1706], ["Ga", 0.5, 0.3333, 0.1706], ["Ga", 0.6667, 0.6667, 0.1706], ["Ga", 0.8333, 1.0, 0.1706], ["Ga", 0.6667, 0.1667, 0.1706], ["Ga", 0.8333, 0.5, 0.1706], ["Ga", 0.0, 0.8333, 0.1706], ["Ga", 1.0, 0.3333, 0.1706], ["N", 0.0, 0.5, 0.1846], ["N", 0.1667, 0.8333, 0.1846], ["N", 0.0, 0.0, 0.1846], ["N", 0.1667, 0.3333, 0.1846], ["N", 0.3333, 0.6667, 0.1846], ["N", 0.3333, 0.1667, 0.1846], ["N", 0.5, 0.5, 0.1846], ["N", 0.6667, 0.8333, 0.1846], ["N", 0.5, 0.0, 0.1846], ["N", 0.6667, 0.3333, 0.1846], ["N", 0.8333, 0.6667, 0.1846], ["N", 0.8333, 0.1667, 0.1846], ["Ga", 0.0, 0.5, 0.2274], ["Ga", 0.1667, 0.8333, 0.2274], ["Ga", 0.0, 0.0, 0.2274], ["Ga", 0.1667, 0.3333, 0.2274], ["Ga", 0.3333, 0.6667, 0.2274], ["Ga", 0.3333, 0.1667, 0.2274], ["Ga", 0.5, 0.5, 0.2274], ["Ga", 0.6667, 0.8333, 0.2274], ["Ga", 0.5, 0.0, 0.2274], ["Ga", 0.6667, 0.3333, 0.2274], ["Ga", 0.8333, 0.6667, 0.2274], ["Ga", 0.8333, 0.1667, 0.2274], ["N", 0.1667, 0.6667, 0.2414], ["N", 0.3333, 1.0, 0.2414], ["N", 0.1667, 0.1667, 0.2414], ["N", 0.3333, 0.5, 0.2414], ["N", 0.5, 0.8333, 0.2414], ["N", 0.5, 0.3333, 0.2414], ["N", 0.6667, 0.6667, 0.2414], ["N", 0.8333, 1.0, 0.2414], ["N", 0.6667, 0.1667, 0.2414], ["N", 0.8333, 0.5, 0.2414], ["N", 0.0, 0.8333, 0.2414], ["N", 1.0, 0.3333, 0.2414], ["H", 0.3333, 1.0, 0.2638], ["H", 0.1667, 0.1667, 0.2638], ["H", 0.3333, 0.5, 0.2638], ["H", 0.5, 0.8333, 0.2638], ["H", 0.6667, 0.6667, 0.2638], ["H", 0.6667, 0.1667, 0.2638], ["H", 0.8333, 0.5, 0.2638], ["H", 0.0, 0.8333, 0.2638], ["H", 1.0, 0.3333, 0.2638], ["N", 0.8901, 0.8408, 0.8206], ["O", 0.5451, 0.5104, 0.9616], ["Hf", 0.0826, 0.4233, 0.7395], ["O", 0.9861, 0.4563, 0.9582], ["O", 0.0056, 0.3756, 0.9031], ["Hf", 0.6747, 0.4031, 0.873], ["O", 0.3229, 0.6525, 0.9578], ["Hf", 0.0681, 0.8374, 0.8253], ["O", 0.4815, 0.3127, 0.8513], ["N", 0.0671, 0.5944, 0.7382], ["O", 0.4613, 0.3976, 0.7613], ["O", 0.4909, 0.9821, 0.6545], ["O", 0.1745, 0.1907, 0.77], ["O", 0.9704, 0.4838, 0.6558], ["Hf", 0.4896, 0.837, 0.6834], ["O", 0.8227, 0.475, 0.9069], ["O", 0.5542, 0.8884, 0.8096], ["O", 0.9485, 0.2819, 0.7067], ["N", 0.1854, 0.3381, 0.6569], ["O", 0.3437, 0.8164, 0.7715], ["Hf", 0.08, 0.2729, 0.7963], ["O", 0.4764, 0.8286, 0.9057], ["Hf", 0.3243, 0.8257, 0.9325], ["O", 0.7879, 0.9437, 0.7659], ["N", 0.3186, 0.9789, 0.9094], ["O", 0.4447, 0.086, 0.7887], ["Hf", 0.6106, 0.9721, 0.879], ["N", 0.5833, 0.4992, 0.9003], ["Hf", 0.4589, 0.9903, 0.746], ["Hf", 0.7615, 0.928, 0.812], ["N", 0.6783, 0.8504, 0.9587], ["La", 0.0309, 0.5689, 0.8682], ["O", 0.2589, 0.0118, 0.8366], ["O", 0.301, 0.2139, 0.8942], ["O", 0.1844, 0.8744, 0.6553], ["Hf", 0.0306, 0.1779, 0.6802], ["O", 0.94, 0.248, 0.7617], ["La", 0.9885, 0.9209, 0.7506], ["O", 0.0069, 0.0158, 0.9613], ["O", 0.6752, 0.1779, 0.708], ["O", 0.5667, 0.2256, 0.899], ["Hf", 0.399, 0.4156, 0.8782], ["Hf", 0.1551, 0.4881, 0.9345], ["O", 0.23, 0.7384, 0.828], ["O", 0.0005, 0.7749, 0.8703], ["La", 0.538, 0.6752, 0.9282], ["Hf", 0.3543, 0.4954, 0.679], ["O", 0.1301, 0.8662, 0.7827], ["Hf", 0.8374, 0.0053, 0.937], ["Hf", 0.7988, 0.3096, 0.6761], ["O", 0.3597, 0.8987, 0.7066], ["N", 0.3216, 0.1735, 0.9584], ["Hf", 0.8332, 0.8339, 0.6797], ["La", 0.6497, 0.3559, 0.7427], ["Hf", 0.3963, 0.9296, 0.8162], ["La", 0.3631, 0.0753, 0.6788], ["O", 0.8523, 0.6628, 0.9593], ["La", 0.7169, 0.2162, 0.8115], ["La", 0.3843, 0.2524, 0.8028], ["Hf", 0.8036, 0.7684, 0.8671], ["Hf", 0.3095, 0.2738, 0.7315], ["Hf", 0.3814, 0.1006, 0.8733], ["O", 0.7272, 0.5794, 0.8481], ["Hf", 0.6596, 0.5048, 0.6756], ["N", 0.6374, 0.32, 0.6552], ["O", 0.2333, 0.4014, 0.7189], ["O", 0.6593, 0.8448, 0.6586], ["O", 0.1718, 0.8153, 0.9603], ["O", 0.8709, 0.007, 0.7083], ["O", 0.4093, 0.1448, 0.7321], ["N", 0.1554, 0.4847, 0.7846], ["O", 0.2296, 0.3271, 0.8281], ["O", 0.2755, 0.4196, 0.912], ["Hf", 0.4655, 0.1457, 0.9387], ["N", 0.5247, 0.0555, 0.8502], ["O", 0.8204, 0.3725, 0.8519], ["O", 0.1679, 0.1317, 0.7036], ["O", 0.6589, 0.1392, 0.7617], ["O", 0.4295, 0.6605, 0.7075], ["O", 0.4719, 0.9899, 0.9599], ["O", 0.9797, 0.0077, 0.6539], ["O", 0.7975, 0.6739, 0.7607], ["O", 0.5891, 0.919, 0.7258], ["O", 0.7918, 0.4679, 0.7023], ["O", 0.1715, 0.6555, 0.9102], ["La", 0.3821, 0.6158, 0.816], ["O", 0.3484, 0.6654, 0.6563], ["Hf", 0.1934, 0.2119, 0.9325], ["Hf", 0.7621, 0.6112, 0.8016], ["N", 0.7661, 0.1109, 0.9053], ["O", 0.8573, 0.1823, 0.6545], ["O", 0.7993, 0.7948, 0.9106], ["O", 0.9668, 0.6317, 0.8105], ["O", 0.5063, 0.5169, 0.651], ["Hf", 0.7868, 0.1036, 0.7332], ["Hf", 0.6967, 0.5019, 0.9387], ["Hf", 0.8236, 0.2946, 0.93], ["O", 0.9797, 0.8303, 0.7065], ["O", 0.4097, 0.5854, 0.8617], ["O", 0.8453, 0.1695, 0.9606], ["O", 0.4594, 0.3866, 0.7002], ["N", 0.7267, 0.9012, 0.8587], ["N", 0.8963, 0.142, 0.8189], ["Hf", 0.1322, 0.671, 0.7784], ["O", 0.6768, 0.4002, 0.7944], ["N", 0.0211, 0.0726, 0.908], ["La", 0.0331, 0.8532, 0.9263], ["O", 0.1564, 0.3342, 0.9612], ["La", 0.9691, 0.1775, 0.8716], ["La", 0.5974, 0.7059, 0.746], ["La", 0.0449, 0.6803, 0.6881], ["N", 0.8277, 0.6733, 0.6553], ["N", 0.665, 0.3132, 0.9559], ["O", 0.6848, 0.6709, 0.7035], ["O", 0.6055, 0.6629, 0.8002]]}, "definitions": "The barrier for holes is the channel's valence edge less the insulator's, and that for electrons is the insulator's conduction edge less the channel's. By our own rule, the glass's valence edge passes over one filled level for every 20 anions, which in oxides usually puts it 0.2 to 0.7 eV under the highest, and with nitrogen can put it further. Its conduction edge passes over up to as many empty levels that are spread over fewer than ten atoms.", "run_times": ["r²SCAN and HSE06 on the channel's crystal (4 atoms): 11 s on 16 vCPUs (Intel Xeon).", "melt, quench and vibrations of the glass with PET-MAD, 6 runs (99 atoms): 1,258 to 2,766 s each on 4 vCPUs (AMD EPYC, Intel Xeon).", "r²SCAN relaxation of the glass in the DFT code, 6 runs (99 atoms): 297 to 1,242 s each on 16 vCPUs (Intel Xeon).", "levels of the glass in the DFT code, once with HSE06 and twice with dielectric-dependent PBE0, 6 runs (99 atoms): 712 to 1,100 s each on 16 vCPUs (Intel Xeon).", "melt and quench of the insulator on the channel with PET-MAD, 10 runs (283 atoms): 1,078 to 2,027 s each on 16 vCPUs (AMD EPYC, Intel Xeon).", "r²SCAN relaxation of the stack in the DFT code, 10 runs (373 atoms): 507 to 1,505 s each on 16 vCPUs (Intel Xeon)."]}